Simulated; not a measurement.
{"formula": "CsAuBr2", "space_group": "R-3m", "property": "electric field gradients and quadrupole couplings", "method": {"name": "r²SCAN+rVV10", "program": "dft", "known_error": "These runs use's own PAW data, which differ from the ground state's."}, "notes": ["The gradients are for atoms at rest. Vzz is the tensor's principal value of largest size. A coupling is the size of eQVzz/h, for the isotope's tabulated quadrupole moment Q (Stone, IAEA, INDC(NDS)-0833, 2021).", "Spin–orbit coupling is left out, which can move the gradients at and beside Au. In our tests it moved some heavy elements' by next to nothing, and Bi's in Bi₂Se₃ by over half.", "The remaining notes are on the crystal's structure and ground state.", "In our tests on compounds of Rh, Ir, Pd, Pt or Au with oxygen or a halogen, the gap in r²SCAN+rVV10 was typically 30 to 50% narrower than HSE06's, which may itself be too wide.", "With spin–orbit coupling a gap in r²SCAN+rVV10 is usually too narrow, so it needn't be nearer the real one than the gap without."], "structure": {"cell": {"a": 5.903, "c": 21.562}, "sites": [["Cs", "3a", 0, 0, 0], ["Au", "3b", 0, 0, 0.5], ["Br", "6c", 0, 0, 0.3891]], "relaxed_in": "r²SCAN+rVV10", "starting_structure": "a calculated one from the Alexandria database"}, "values": {"sites": {"Cs": {"Vzz_1e21_V_per_m2": 7.55, "asymmetry": 0.0, "isotope": "133Cs", "quadrupole_coupling_size_MHz": 0.626, "highest_NQR_line_MHz": 0.134}, "Au": {"Vzz_1e21_V_per_m2": -38.4, "asymmetry": 0.0, "Vzz_axis": "along c (towards a neighbouring Br)", "isotope": "197Au", "quadrupole_coupling_size_MHz": 507, "highest_NQR_line_MHz": 254}, "Br": {"Vzz_1e21_V_per_m2": 35.9, "asymmetry": 0.0, "isotope": "79Br", "quadrupole_coupling_size_MHz": 268, "highest_NQR_line_MHz": 134}}}, "ground_state": {"method": "r²SCAN+rVV10", "program": "dft", "energy_above_hull_meV_per_atom": 195, "magnetic_order": "none"}, "notes_on_the_results": {"notes": ["By Löwdin's projections in the DFT code, Au's d orbitals hold 9.74 electrons, and dxy + dx²−y² − (dxz + dyz)/2 − dz² is +0.24, with z along the axis of Vzz. These counts move charge from anions to cations, so they compare only between sites with like neighbours, and to about 0.03 electron. A positive imbalance makes Vzz more positive, but uneven p orbitals, which aren't counted, often outweigh it.", "The gradient at Au is less sure than the known error says. Those of linear gold(I) were 11 to 38% too small, and those of square-planar gold(III) up to 1.9 mm/s off, most of all where the measured one is near zero."]}, "run_times": {"this_property": ["r²SCAN+rVV10 single point with electric field gradients (4 atoms, 196 k-points): 18 s on 4 vCPUs (Intel Xeon).", "r²SCAN+rVV10 single point (4 atoms, 196 k-points): 18 s on 4 vCPUs (Intel Xeon).", "Together these used 2.4 vCPU-minutes."]}}